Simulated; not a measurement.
{"formula": "Nd2Zn5Sn", "space_group": "Cmcm", "property": "optical response and colour of a metal", "method": {"name": "r²SCAN", "program": "our DFT code", "known_error": "In our tests on 21 metals, its reflectance near 633 nm missed the measured one by 4 percentage points in the median, but by 19 to 28 in copper, TiN and AuAl₂, and in an earlier test by 38 in VN."}, "notes": ["The spectrum is that of independent particles, without local fields or spin–orbit coupling. The free electrons' damping isn't calculated, but taken as 0.1 eV. The transitions between bands are smeared by 0.1 eV, and their lifetimes, which would smooth peaks and dips, are left out.", "A reflectance is a flat surface's at normal incidence, and the colour is that of its mirror reflection in daylight. They and ε are means over polarisations. The film is free-standing and has that mean ε, and the sunlight is AM1.5G. The sphere is far smaller than the wavelength, and a value for a range is a mean over photon energy. The dip is the lowest clear local minimum from 390 to 750 nm, and its place is only rough.", "The 4f electrons of Nd are held in the core, so every transition from or to them is missing.", "The lowest plasmon is taken as the first energy at which ε₁ rises through zero with an ε₂ under 2, or under 5 if that zero is sharp. The strongest peak of energy loss can lie far higher. Over 8 eV ε₁ often grazes zero, so the plasmon can be many eV wide, and another zero could have counted. Its energy hasn't been tested against measurement.", "The remaining notes are on the crystal's structure and ground state.", "Nd is calculated as trivalent, with its 4f electrons held in the core, so their moment and levels are left out. Its PAW file is pslibrary's, regenerated with an added f projector that was set by agreement with VASP.", "The ground state's values with spin–orbit coupling are our DFT code's without it, plus the changes that VASP finds in r²SCAN, since our DFT code can't add it with our PAW files that hold 4f electrons in the core."], "structure": {"cell": {"a": 4.43, "b": 16.484, "c": 9.015}, "sites": [["Nd", "4a", 0, 0, 0], ["Nd", "4c", 0, 0.2053, 0.25], ["Zn", "4c", 0, 0.3943, 0.25], ["Zn", "8f", 0, 0.1855, 0.6092], ["Zn", "8f", 0, 0.3433, 0.5154], ["Sn", "4c", 0, 0.5549, 0.25]], "relaxed_in": "r²SCAN", "starting_structure": "a measured one from the Crystallography Open Database"}, "values": {"unscreened_plasma_energy_of_free_electrons_eV": 2.98, "least_unscreened_plasma_energy_over_polarisations_eV": 1.97, "polarisation_of_plasmon_and_onset": "along a", "lowest_plasmon_eV": 13.25, "interband_onset_eV": null, "reflectance_percent": {"450 nm": 53, "550 nm": 49, "633 nm": 51, "650 nm": 53}, "permittivity_at_633_nm": {"ε1": -1.5, "ε2": 18}, "dip_in_reflectance": {"wavelength_nm": 580, "reflectance_percent": 48}, "interband_ε2": {"0.5 eV": 63, "0.75 eV": 42, "1 eV": 32, "1.25 eV": 29, "1.5 eV": 26, "2 eV": 17, "3 eV": 17, "5 eV": 7.8}, "plasmonic_quality_−ε1/ε2_at_633_nm": 0.08, "colour_CIELAB": {"L*": 76, "a*": 2, "b*": -4, "C*": 4}, "sunlight_absorbed_by_an_opaque_piece_percent": 44, "daylight_through_a_10_nm_film_percent": 26, "width_of_hyperbolic_range_eV": 0.0, "absorption_of_a_small_sphere_in_water_um2_per_um3": {"400 to 700 nm": 13, "700 to 1350 nm": 5.3}, "mean_interband_ε2_from_800_to_2500_nm": 36}, "ground_state": {"method": "r²SCAN", "program": "our DFT code", "energy_above_hull_meV_per_atom": 0, "magnetic_order_without_4f_moments": "none"}, "notes_on_the_results": {"notes": ["The free electrons' plasma energy is 2.98 eV (3.9 along a, 2.0 along b and 2.8 along c). The plasmon is given for light polarised along a, where the crystal conducts best. That polarisation's ε₁ first rises through zero at 1.59 eV, but with an ε₂ of 17 that is too damped to count as a plasmon. The lowest zero that is sharp, or has little loss, is the plasmon at 13.25 eV.", "For light polarised along a, the ε₂ of the transitions between bands is already over 1 at 0.3 eV, the lowest energy that is looked at, so no onset is given. A clear window, in which it stays under 1 just above the plasmon, is looked for only where the plasmon lies under 5 eV.", "At 633 nm, by axis, ε is 2.0 + 13i along a, −8.9 + 27i along b and 2.6 + 14i along c. Depending on the polarisation, it reflects 44% along a, 65% along b and 45% along c, a contrast of 20 points by the unrounded values.", "The absorption of a small sphere of it in water has no strong, clear peak between 0.5 and 5 eV, but rises to 65 μm² per μm³ by 5 eV. The sphere's plasmon needs ε₁ near −3.5 and a small ε₂.", "From 1.60 eV to 2.93 eV, ε₁ is negative for one polarisation and positive for another, and that is the widest of several such stretches. But to count as hyperbolic it has to be larger in size than ε₂ in both, and no such range is 0.05 eV wide. Within that stretch it comes nearest at 2.02 eV, where ε is 3.4 + 13i along a, −7.7 + 23i along b and 4.6 + 14i along c."]}, "run_times": {"this_property": ["Our DFT code, r²SCAN single point with independent-particle optics (16 atoms, 192 k-points, 114 empty bands): 22 min on 16 vCPUs (AMD EPYC)."]}}